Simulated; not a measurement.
{"material": "amorphous SiO₂/largely crystalline HfO₂ with an oxide layer of 50% Al and 50% B", "family": "dipole layers between amorphous silica and largely crystalline hafnia", "design": {"dopant": "Al", "codopant": "B", "share": 50}, "added_cations_1e14_per_cm2": {"Al": 3.63, "B": 3.63}, "method": "Learned potentials made this structure. NEP89 quenched the two films, and PET-MAD relaxed them, and then, with every mass set to 25 u, melted the middle of the stack at 5000 K, held it at 3200 K for 4.5 ps, cooled it to 1400 K in 9 ps and then to 100 K, and relaxed it. r²SCAN at 500 eV (PAW, Γ point, dipole correction) then relaxed it for up to 12 steps, towards 0.12 eV/Å. Atoms tagged 0 stayed where the potentials put them, and those tagged 2 moved as one body. The undoped stacks' and crystalline oxides' values were calculated beforehand in the DFT code, with the same PAW files. A threshold shift is the vacuum step of a blank, which is the same stack with a layer of HfO₂, less this stack's.", "check_against_measurements": "This method missed its check: for six elements, differences between mean shifts were 0.32 V off, where 0.25 was allowed and predicting no change gives 0.44. That supports a large change's direction, and not its size. The other quantities are unchecked. Measured with Al alone, in other stacks: +40 mV for each 10¹⁴/cm² (Suarez-Segovia et al., IEEE Electron Device Letters), and +0.12 V for 0.56 nm of its oxide (Zheng et al., IEEE Transactions on Electron Devices, 2022). No measured shift was compared for B.", "limits": "There is no silicon channel, gate metal or fixed charge, and the layer was put at the interface by hand. The potentials have no explicit long-range electrostatics. PET-MAD's energies favour large dipoles more than r²SCAN's do, so it probably exaggerates differences between layers. The slab's free faces can set its gap. The melt's height is fixed by an assumed volume for each oxide, which the added thickness mostly repeats.", "note": "This is one small glass. Its step scatters from glass to glass by 0.6 to 1.2 V, depending on the layer, so only the mean of many is a prediction. A state's shares are as the DFT code divides it among the atoms, and another division would give other shares.", "zero_of_the_shifts": "The blank only adds HfO₂ to HfO₂, which should shift nothing, yet its vacuum step lies 0.26 ± 0.05 V from that of the stack with no layer, for an unknown cause. So the zero of these shifts is unsure by about that much, and those from the blank were mostly more negative than the measured ones.", "threshold_shift_of_all_cells_V": {"mean": 0.003, "standard_error": 0.094, "cells": 128, "mean_from_the_stack_with_no_layer": 0.268}, "r2SCAN": {"vacuum_step_hafnia_less_silica_eV": -2.05, "slab_gap_eV": 3.763, "highest_filled_state_shares": {"Si": 0.0, "O": 0.95, "Hf": 0.02, "B": 0.03, "Al": 0.0}, "lowest_empty_state_shares": {"Si": 0.0, "O": 0.43, "Hf": 0.57, "B": 0.0, "Al": 0.0}, "threshold_shift_V": 0.654, "largest_force_left_eV_per_angstrom": 0.055, "dopants": {"Al": {"effective_coordination_number": 3.83, "oxygen_bond_angstrom": 1.758, "share_of_its_oxygens_on_Si": 0.31, "share_of_its_oxygens_on_Hf": 0.69}, "B": {"effective_coordination_number": 2.94, "oxygen_bond_angstrom": 1.376, "share_of_its_oxygens_on_Si": 0.0, "share_of_its_oxygens_on_Hf": 0.78}}, "Si_O_Si_bridges": 46, "oxygens_on_one_Si": 4, "O_O_bonds": 0}, "structure_from_the_learned_potentials": {"cell_angstrom": [10.5, 10.5, 28.0], "elements": "Si O O Si O O O O O O O O O O Si O O O O Si O Si O Si O O O Si O O Si O Si Si O O O O O Si O O Si Si Si Si Si O O O O O O Si Si O O O Si Si Si Si O O O O O O Si Si O O O O Hf O O Hf Hf O O Hf O O O O O Hf Hf O O Hf Hf O O Hf O O O O O Hf O O O Hf Hf Hf O O Hf O O O Hf O O O O O O O O Hf O Hf Hf Hf Hf O O O O O O O O Hf Hf Hf Hf O O O O O B O Al O B Al O O O O Al B O O B O Al O", "tags": "10011111001101001000000010101101100110010001010000011001001111001111100122122122222111111222112121112121222112121222112211221121211122121222111111111111111111111111", "positions_angstrom": [[5.738, 5.618, 9.624], [6.033, 1.217, 6.079], [3.886, 8.082, 8.395], [4.088, 6.385, 11.978], [0.974, 1.446, 11.615], [0.413, 6.619, 11.571], [10.302, 0.222, 9.601], [6.733, 4.477, 10.138], [4.447, 2.524, 7.805], [1.002, 2.716, 5.042], [3.281, 2.702, 12.072], [7.721, 2.721, 11.703], [8.086, 0.843, 7.764], [1.525, 7.846, 9.536], [3.244, 1.565, 8.335], [6.092, 9.52, 7.611], [4.0, 5.385, 13.266], [9.304, 9.105, 7.814], [6.905, 5.936, 5.807], [1.547, 9.244, 5.646], [5.449, 5.414, 8.058], [9.769, 4.477, 8.274], [0.288, 3.91, 7.174], [2.596, 6.413, 5.769], [6.72, 0.596, 12.456], [10.462, 9.365, 5.366], [7.824, 10.348, 9.986], [6.982, 0.121, 6.781], [5.285, 7.446, 12.182], [4.401, 5.572, 10.582], [2.14, 1.703, 5.657], [9.144, 4.807, 11.392], [6.098, 8.164, 10.98], [4.805, 9.402, 8.582], [7.857, 9.764, 5.713], [8.934, 3.406, 9.22], [2.808, 7.342, 11.826], [8.753, 5.523, 7.584], [1.642, 5.239, 5.171], [2.029, 2.579, 11.137], [5.622, 3.816, 5.906], [9.032, 7.354, 5.75], [8.516, 5.862, 6.02], [7.805, 10.24, 11.612], [4.952, 2.414, 6.255], [0.17, 0.126, 11.207], [9.152, 8.893, 6.178], [4.192, 6.049, 5.749], [2.104, 0.169, 5.105], [2.278, 7.878, 5.064], [9.487, 4.816, 5.159], [2.633, 2.08, 9.712], [0.998, 9.281, 11.579], [5.515, 5.344, 6.422], [2.284, 7.912, 8.146], [5.264, 9.324, 10.157], [2.138, 6.531, 7.324], [2.01, 1.713, 7.293], [8.924, 10.382, 8.796], [1.431, 7.796, 11.142], [0.141, 5.178, 10.901], [8.119, 3.821, 10.612], [3.814, 0.082, 8.173], [1.738, 9.137, 7.249], [0.157, 5.356, 9.297], [9.314, 0.064, 12.103], [6.46, 7.055, 9.849], [5.615, 2.922, 13.486], [6.943, 2.127, 13.033], [0.465, 4.179, 5.584], [3.65, 2.209, 5.307], [7.388, 8.691, 11.779], [7.335, 10.061, 22.892], [2.087, 3.05, 22.909], [7.542, 8.17, 18.875], [2.087, 10.055, 22.897], [4.53, 6.547, 22.958], [2.375, 8.296, 18.898], [5.959, 3.05, 21.418], [9.774, 3.054, 22.955], [7.334, 3.057, 22.885], [0.714, 10.055, 21.425], [9.776, 6.557, 22.949], [0.994, 6.368, 19.277], [8.796, 10.047, 19.066], [1.555, 5.479, 16.878], [3.513, 2.997, 19.098], [4.881, 2.982, 17.718], [10.272, 3.077, 17.593], [2.086, 6.557, 22.908], [4.53, 3.045, 22.953], [0.716, 3.056, 21.434], [2.482, 4.984, 18.752], [9.411, 6.54, 15.543], [10.099, 4.805, 21.14], [5.376, 10.202, 17.358], [2.123, 8.303, 20.945], [0.966, 10.154, 19.303], [6.274, 10.022, 19.203], [3.911, 1.241, 16.981], [7.371, 8.304, 20.94], [10.2, 6.614, 17.424], [10.098, 8.306, 21.134], [3.485, 6.666, 18.717], [2.126, 4.807, 20.952], [8.629, 8.305, 22.522], [3.379, 1.298, 22.53], [7.785, 1.278, 18.902], [6.407, 6.461, 19.319], [7.373, 4.813, 20.936], [2.282, 1.29, 18.669], [4.53, 10.047, 22.956], [8.895, 6.601, 19.09], [9.776, 10.055, 22.948], [8.626, 1.305, 22.519], [7.37, 1.306, 20.934], [0.997, 8.256, 17.423], [1.807, 2.821, 17.088], [10.098, 1.308, 21.135], [4.843, 1.298, 21.134], [9.264, 4.744, 17.443], [4.19, 4.685, 16.967], [4.848, 4.801, 21.143], [3.378, 8.297, 22.531], [6.188, 3.462, 19.154], [3.078, 5.553, 15.534], [8.626, 4.805, 22.522], [10.173, 9.87, 17.556], [5.96, 10.051, 21.423], [0.905, 2.929, 19.298], [6.341, 1.529, 17.525], [2.651, 7.49, 15.03], [2.123, 1.31, 20.946], [4.846, 8.299, 21.14], [7.824, 8.233, 14.862], [7.336, 6.556, 22.902], [8.92, 8.286, 17.342], [0.717, 6.556, 21.431], [5.965, 6.551, 21.428], [3.382, 4.798, 22.536], [7.776, 4.9, 18.962], [4.81, 7.104, 15.65], [3.552, 9.894, 18.614], [9.188, 1.368, 17.252], [7.91, 2.049, 14.31], [7.072, 6.415, 16.17], [5.989, 7.23, 16.4], [9.219, 10.14, 15.434], [2.789, 0.254, 15.871], [1.407, 0.33, 16.962], [7.954, 9.483, 15.419], [4.018, 3.563, 13.304], [5.997, 8.161, 17.391], [1.23, 4.012, 11.201], [10.39, 2.628, 15.435], [2.728, 3.804, 14.628], [1.642, 2.56, 15.287], [3.769, 8.066, 15.459], [8.745, 3.022, 19.152], [2.332, 1.167, 14.551], [8.188, 7.057, 15.487], [3.93, 9.374, 15.838], [9.094, 1.428, 15.339], [6.889, 10.114, 15.967]]}, "structure_after_r2SCAN": {"cell_angstrom": [10.5, 10.5, 28.0], "elements": "Si O O Si O O O O O O O O O O Si O O O O Si O Si O Si O O O Si O O Si O Si Si O O O O O Si O O Si Si Si Si Si O O O O O O Si Si O O O Si Si Si Si O O O O O O Si Si O O O O Hf O O Hf Hf O O Hf O O O O O Hf Hf O O Hf Hf O O Hf O O O O O Hf O O O Hf Hf Hf O O Hf O O O Hf O O O O O O O O Hf O Hf Hf Hf Hf O O O O O O O O Hf Hf Hf Hf O O O O O B O Al O B Al O O O O Al B O O B O Al O", "tags": "10011111001101001000000010101101100110010001010000011001001111001111100122122122222111111222112121112121222112121222112211221121211122121222111111111111111111111111", "positions_angstrom": [[5.8, 5.596, 9.603], [6.033, 1.217, 6.079], [3.886, 8.082, 8.395], [4.174, 6.378, 11.918], [1.067, 1.432, 11.652], [0.404, 6.619, 11.58], [10.355, 0.224, 9.597], [6.752, 4.429, 10.165], [4.447, 2.524, 7.805], [1.002, 2.716, 5.042], [3.431, 2.758, 11.916], [7.862, 2.602, 11.628], [8.086, 0.843, 7.764], [1.55, 7.808, 9.548], [3.244, 1.565, 8.335], [6.092, 9.52, 7.611], [4.293, 5.317, 13.156], [9.304, 9.105, 7.814], [6.905, 5.936, 5.807], [1.547, 9.244, 5.646], [5.449, 5.414, 8.058], [9.769, 4.477, 8.274], [0.288, 3.91, 7.174], [2.596, 6.413, 5.769], [6.89, 0.512, 12.533], [10.462, 9.365, 5.366], [7.888, 10.36, 9.996], [6.982, 0.121, 6.781], [5.314, 7.491, 12.131], [4.446, 5.584, 10.521], [2.14, 1.703, 5.657], [9.155, 4.777, 11.39], [6.168, 8.156, 10.93], [4.805, 9.402, 8.582], [7.857, 9.764, 5.713], [8.949, 3.383, 9.192], [2.818, 7.222, 11.851], [8.753, 5.523, 7.584], [1.642, 5.239, 5.171], [2.079, 2.597, 11.123], [5.622, 3.816, 5.906], [9.032, 7.354, 5.75], [8.516, 5.862, 6.02], [7.92, 10.177, 11.608], [4.952, 2.414, 6.255], [0.278, 0.109, 11.189], [9.152, 8.893, 6.178], [4.192, 6.049, 5.749], [2.104, 0.169, 5.105], [2.278, 7.878, 5.064], [9.487, 4.816, 5.159], [2.585, 2.071, 9.683], [1.126, 9.274, 11.565], [5.515, 5.344, 6.422], [2.284, 7.912, 8.146], [5.318, 9.318, 10.139], [2.138, 6.531, 7.324], [2.01, 1.713, 7.293], [8.962, 10.395, 8.785], [1.471, 7.755, 11.151], [0.153, 5.168, 10.917], [8.161, 3.778, 10.587], [3.814, 0.082, 8.173], [1.738, 9.137, 7.249], [0.159, 5.332, 9.314], [9.43, -0.007, 12.096], [6.536, 7.024, 9.829], [5.885, 2.859, 13.472], [7.208, 2.046, 13.028], [0.465, 4.179, 5.584], [3.65, 2.209, 5.307], [7.484, 8.634, 11.72], [8.034, 9.905, 22.643], [2.786, 2.894, 22.66], [8.216, 8.023, 18.613], [2.786, 9.899, 22.648], [5.229, 6.391, 22.709], [3.028, 8.161, 18.645], [6.658, 2.894, 21.168], [10.473, 2.898, 22.706], [8.033, 2.902, 22.636], [1.413, 9.9, 21.176], [10.475, 6.402, 22.7], [1.674, 6.231, 19.057], [9.484, 9.873, 18.821], [2.163, 5.315, 16.692], [4.166, 2.841, 18.806], [5.531, 2.84, 17.438], [10.867, 2.911, 17.376], [2.786, 6.402, 22.658], [5.229, 2.889, 22.704], [1.415, 2.901, 21.185], [3.151, 4.862, 18.52], [10.07, 6.371, 15.281], [10.798, 4.649, 20.891], [6.027, 10.05, 17.091], [2.822, 8.147, 20.696], [1.64, 10.006, 19.045], [6.956, 9.861, 18.949], [4.558, 1.106, 16.698], [8.07, 8.149, 20.691], [10.84, 6.449, 17.155], [10.797, 8.15, 20.885], [4.153, 6.539, 18.452], [2.825, 4.652, 20.703], [9.328, 8.15, 22.273], [4.078, 1.142, 22.281], [8.441, 1.086, 18.655], [7.083, 6.314, 19.074], [8.072, 4.657, 20.687], [2.926, 1.144, 18.385], [5.229, 9.892, 22.707], [9.564, 6.456, 18.824], [10.475, 9.9, 22.699], [9.325, 1.149, 22.27], [8.069, 1.15, 20.685], [1.627, 8.082, 17.199], [2.354, 2.572, 16.836], [10.797, 1.153, 20.886], [5.542, 1.143, 20.885], [9.884, 4.584, 17.196], [4.793, 4.538, 16.72], [5.547, 4.646, 20.894], [4.078, 8.141, 22.282], [6.832, 3.343, 18.877], [3.666, 5.442, 15.322], [9.325, 4.649, 22.273], [10.834, 9.707, 17.274], [6.66, 9.895, 21.174], [1.557, 2.777, 19.059], [6.982, 1.365, 17.301], [3.259, 7.399, 14.885], [2.822, 1.154, 20.697], [5.546, 8.143, 20.891], [8.52, 8.085, 14.57], [8.035, 6.401, 22.652], [9.558, 8.144, 17.052], [1.416, 6.4, 21.182], [6.664, 6.396, 21.179], [4.081, 4.643, 22.287], [8.425, 4.745, 18.714], [5.456, 6.977, 15.386], [4.226, 9.738, 18.349], [9.794, 1.194, 17.017], [8.261, 1.996, 14.25], [7.72, 6.285, 15.876], [6.637, 7.094, 16.126], [9.848, 10.035, 15.145], [3.46, 0.126, 15.57], [2.092, 0.101, 16.677], [8.615, 9.328, 15.144], [4.306, 3.475, 13.142], [6.651, 8.005, 17.135], [1.253, 4.008, 11.234], [10.898, 2.468, 15.185], [3.136, 3.706, 14.501], [2.142, 2.37, 15.051], [4.425, 7.946, 15.22], [9.388, 2.852, 18.921], [2.939, 1.059, 14.283], [8.846, 6.904, 15.205], [4.621, 9.265, 15.543], [9.57, 1.308, 15.113], [7.545, 9.946, 15.707]]}, "run_times": ["melt and quench of 2 cells with the learned potential PET-MAD, 64 runs (164 atoms): 2,103 to 6,297 s each on 4 vCPUs (AMD EPYC, Intel Xeon).", "r²SCAN relaxation, 128 runs (164 atoms): 118 to 925 s each on 16 vCPUs (AMD EPYC, Intel Xeon).", "HSE06 single point, 4 runs (164 atoms): 369 to 558 s each on 16 vCPUs (AMD EPYC)."]}